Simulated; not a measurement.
{"formula": "Zn3BeSe4", "space_group": "I-42m", "property": "infrared spectrum", "method": {"name": "r²SCAN, from the harmonic vibrations at Γ and the Born charges", "program": "dft", "known_error": "In our tests of r²SCAN on 200 measured infrared and Raman lines of 41 crystals, half of the frequencies were within 1.6% and nine in ten within 7%, soft ones worst, but no intensity was compared with a measurement."}, "notes": ["By symmetry, the optical modes are 2A1 + 2B1, seen in Raman spectra alone; 4B2 + 6E, seen in both Raman and infrared spectra; and A2, seen in neither.", "Only a few kinds of bond are examined in naming a mode's motion, so it may also stretch others.", "The lines are at their harmonic, transverse frequencies. Stability away from Γ wasn't calculated. Intensities are areas, averaged over directions and for a mole of the formula as it's written. A relative one has the largest as 100, and is null where symmetry forbids the line. Brackets give the direction of the field that is absorbed. Only the main shares of the kinetic energy are given.", "The remaining notes are on the crystal's structure and ground state.", "The gap in r²SCAN is typically 20 to 30% too narrow, by our tests."], "structure": {"cell": {"a": 5.542, "c": 11.049}, "sites": [["Zn", "2a", 0, 0, 0], ["Zn", "4d", 0, 0.5, 0.25], ["Be", "2b", 0, 0, 0.5], ["Se", "8i", 0.2342, 0.2342, 0.3815]], "relaxed_in": "r²SCAN", "starting_structure": "a calculated one from the Alexandria database"}, "values": {"infrared_active_lines": 10, "strongest_line_cm-1": 449, "its_intensity_km_per_mol": 805, "total_intensity_km_per_mol": 2092, "highest_polar_longitudinal_frequency_cm-1": 487, "lines": [{"frequency_cm-1": 81, "symmetry": "E (⊥ c)", "relative_intensity": 0, "raman_active": true, "kinetic_energy": "Zn 58%, Se 41%"}, {"frequency_cm-1": 91, "symmetry": "B1", "relative_intensity": null, "raman_active": true, "kinetic_energy": "Zn 69%, Se 31%"}, {"frequency_cm-1": 111, "symmetry": "B2 (∥ c)", "relative_intensity": 1, "raman_active": true, "kinetic_energy": "Zn 56%, Se 40%"}, {"frequency_cm-1": 116, "symmetry": "E (⊥ c)", "relative_intensity": 3, "raman_active": true, "kinetic_energy": "Zn 50%, Se 48%"}, {"frequency_cm-1": 184, "symmetry": "A1", "relative_intensity": null, "raman_active": true, "kinetic_energy": "Se 100%"}, {"frequency_cm-1": 186, "symmetry": "A2", "relative_intensity": null, "raman_active": false, "kinetic_energy": "Se 100%"}, {"frequency_cm-1": 196, "symmetry": "E (⊥ c)", "relative_intensity": 40, "raman_active": true, "kinetic_energy": "Zn 73%, Se 27%"}, {"frequency_cm-1": 202, "symmetry": "A1", "relative_intensity": null, "raman_active": true, "kinetic_energy": "Se 100%"}, {"frequency_cm-1": 208, "symmetry": "B2 (∥ c)", "relative_intensity": 33, "raman_active": true, "kinetic_energy": "Se 52%, Zn 48%"}, {"frequency_cm-1": 213, "symmetry": "E (⊥ c)", "relative_intensity": 2, "raman_active": true, "kinetic_energy": "Se 60%, Zn 40%"}, {"frequency_cm-1": 213, "symmetry": "B2 (∥ c)", "relative_intensity": 4, "raman_active": true, "kinetic_energy": "Zn 56%, Se 44%"}, {"frequency_cm-1": 214, "symmetry": "E (⊥ c)", "relative_intensity": 30, "raman_active": true, "kinetic_energy": "Se 59%, Zn 41%"}, {"frequency_cm-1": 237, "symmetry": "B1", "relative_intensity": null, "raman_active": true, "kinetic_energy": "Se 69%, Zn 31%"}, {"frequency_cm-1": 449, "symmetry": "E (⊥ c)", "relative_intensity": 100, "raman_active": true, "kinetic_energy": "Be 95%", "motion": "stretches Be–Se"}, {"frequency_cm-1": 467, "symmetry": "B2 (∥ c)", "relative_intensity": 47, "raman_active": true, "kinetic_energy": "Be 94%", "motion": "stretches Be–Se"}]}, "ground_state": {"method": "r²SCAN", "program": "dft", "energy_above_hull_meV_per_atom": 10, "magnetic_order": "none"}, "notes_on_the_results": {"notes": ["The Born charges, as means over directions and each element's atoms, are 2.03 for Zn, 1.73 for Be and −1.95 for Se."]}, "run_times": {"this_property": ["r²SCAN DFPT Γ-point phonons, permittivity and Born charges with their ground state (8 atoms, 5×5×5 k-mesh, further k-points of its own for the field's response): 26 s on 16 vCPUs (AMD EPYC)."]}}